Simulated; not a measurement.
{"material": "amorphous Sb₃₁Te₆₉", "nominal_atomic_percent": {"Sb": 31.0, "Te": 69.0}, "how_its_cells_were_made": "A learned potential (a NEP) cooled 6 melts of about 100 atoms (starting temperature 1200 K) at 0.7 to 6.3 K/ps, under 0.3 GPa, and another, PET-MAD, annealed them. VASP, in r²SCAN+rVV10 without spin, then relaxed each glass's atoms and volume at 0 K. The melts were cooled under a load, which was chosen to bring six trial glasses near their measured densities. So fast a quench leaves more disorder than a real glass has, and the composition may really crystallise or unmix.", "cell": "Number 2 of 6. One cell's values scatter about the glass's.", "atoms_in_the_cell": {"Sb": 32, "Te": 71}, "structure": {"method": "A learned potential's quench, last relaxed in r²SCAN+rVV10 by our DFT code.", "cubic_cell_side_angstrom": 15.386, "positions_angstrom": {"Sb": [[11.47, 11.6, 3.62], [4.1, 9.47, 13.14], [14.57, 1.83, 11.31], [13.02, 5.57, 12.41], [14.47, 11.33, 14.72], [4.53, 11.85, 2.41], [4.76, 5.97, 4.92], [13.32, 2.3, 0.24], [10.14, 2.03, 7.75], [0.13, 0.89, 7.26], [8.86, 9.84, 0.67], [13.42, 4.42, 8.32], [1.13, 9.65, 1.32], [9.2, 2.35, 1.19], [4.19, 2.17, 1.01], [0.74, 7.17, 15.16], [0.62, 8.36, 6.17], [1.51, 8.11, 12.51], [12.09, 9.69, 11.78], [4.17, 2.59, 6.99], [11.26, 14.14, 0.61], [14.06, 13.18, 10.74], [12.09, 5.26, 4.35], [12.76, 10.79, 7.6], [5.28, 5.62, 12.61], [4.21, 6.72, 8.95], [8.88, 12.44, 12.99], [1.03, 3.16, 3.54], [7.58, 14.39, 5.02], [11.27, 6.12, 0.77], [7.99, 6.09, 8.98], [1.17, 12.5, 5.4]], "Te": [[14.46, 5.56, 5.75], [15.21, 10.57, 12.06], [9.29, 12.93, 2.41], [8.13, 2.71, 10.86], [5.95, 14.09, 1.25], [15.22, 11.8, 8.52], [2.47, 1.21, 5.05], [11.59, 1.16, 2.39], [9.13, 4.83, 2.74], [12.18, 7.86, 9.42], [6.23, 11.29, 9.7], [6.14, 0.06, 7.31], [4.43, 7.17, 14.91], [0.12, 14.04, 14.3], [2.61, 5.57, 11.58], [13.4, 7.86, 14.6], [9.11, 12.19, 6.96], [6.0, 7.86, 10.92], [3.46, 2.31, 11.78], [1.23, 14.31, 11.57], [3.14, 9.64, 6.18], [11.92, 7.87, 3.17], [7.12, 8.59, 2.49], [9.37, 8.65, 8.62], [10.03, 4.83, 7.31], [2.31, 15.21, 8.83], [12.69, 2.34, 6.43], [2.07, 13.17, 2.76], [12.96, 15.24, 13.35], [2.63, 5.15, 6.57], [2.31, 1.68, 14.25], [6.15, 7.55, 6.94], [13.31, 0.04, 9.16], [11.34, 11.81, 10.0], [9.14, 1.46, 5.22], [2.68, 11.27, 14.87], [0.58, 3.38, 9.13], [6.9, 5.88, 1.18], [6.3, 3.35, 14.98], [5.6, 11.95, 5.02], [3.95, 13.64, 7.01], [11.74, 13.22, 6.11], [6.84, 11.27, 14.62], [10.38, 8.31, 5.93], [8.51, 10.22, 4.98], [13.58, 4.73, 1.89], [6.25, 3.61, 5.36], [4.68, 13.69, 12.95], [11.69, 11.49, 14.3], [5.88, 0.59, 3.26], [10.18, 0.46, 12.12], [3.34, 8.72, 2.9], [12.14, 3.19, 10.79], [8.63, 15.1, 14.3], [3.76, 11.97, 10.95], [8.78, 7.64, 14.18], [5.46, 0.33, 11.27], [14.75, 6.81, 10.49], [14.51, 14.45, 5.16], [14.56, 10.47, 4.89], [5.75, 3.84, 9.73], [3.1, 4.52, 2.17], [9.19, 9.34, 11.97], [13.46, 12.95, 2.15], [9.21, 5.16, 11.5], [10.66, 3.55, 14.46], [7.76, 13.41, 10.47], [2.78, 9.23, 8.94], [15.05, 3.98, 13.53], [0.39, 1.18, 1.63], [1.09, 7.17, 3.61]]}}, "density": {"method": "The volume that VASP's r²SCAN+rVV10 gave after the learned potential's quench.", "known_error": "It was about 4% under the measured density in 32 chalcogenide glasses and films.", "g_per_cm3": 5.91}, "thermal_conductivity": {"method": "Calculated by the harmonic theory of Allen and Feldman, in r²SCAN+rVV10 without spin, by our plane-wave PAW DFT code. That relaxed the cell's atoms again at its volume, to 0.003 eV/Å, and found its force constants by perturbation theory, at 300 eV and Γ. They were interpolated to 4×4×4 wavevectors. The long-ranged forces of the Born charges are left out in this cell, where the filled and empty levels at that k-point, which may be a defect's, lie within 0.5 eV, and the levels there are smeared by 0.05 eV. A mode's diffusivity sums its couplings to the others by the heat flux, and we gave that sum's delta function a Gaussian's standard deviation of 0.25 meV, which is four spacings of the lower half of the modes. The modes have Bose–Einstein statistics, and the structure is frozen at every temperature. Anharmonicity, the long free paths of sound waves, any electrons' heat and a film's interfaces are left out.", "known_error": "It usually reads low, and it failed its check on changes. For about 35 chalcogenide glasses and films at room temperature, it gave a median of about 0.75 of the measured value, and 0.6 to 1.15 for eight in ten. Most bulk selenides read about 0.7, as did Ge₂Sb₂Te₅, the best-measured film, while one laboratory's films and two Te-rich glasses mostly read high. It followed the changes among bulk Ge–Ga–Se glasses, but among like tellurides it did worse than assuming none. Other temperatures are unchecked, and many such glasses soften or crystallise below 600 K.", "at_300_k_w_per_m_k": 0.159, "along_x_y_and_z_at_300_k_w_per_m_k": [0.159, 0.164, 0.154], "by_temperature_w_per_m_k": {"100 K": 0.149, "150 K": 0.155, "200 K": 0.157, "250 K": 0.159, "300 K": 0.159, "400 K": 0.16, "500 K": 0.16, "600 K": 0.16}}, "notes_on_the_results": {"remarks": ["5 of the 6 melts showed Bragg peaks at first, and ended amorphous only when cooled again, faster."]}, "run_times": ["r²SCAN+rVV10 relaxation, perturbation theory and Allen–Feldman sums in our DFT code (103 atoms): 4,014 s on 16 vCPUs (AMD EPYC)."]}